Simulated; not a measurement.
{"formula": "Sr2MnPaO6", "space_group": "I4/mmm", "property": "electric field gradients and quadrupole couplings", "method": {"name": "r²SCAN+U (U = 1.7 eV on Mn)", "program": "dft", "known_error": "In our tests on 74 crystals, none a known magnet or with a U, 83 quadrupole couplings lay typically 10% from the measured ones, but small ones can be far off, and in four salts with nearly degenerate d orbitals Fe's Mössbauer splittings were mostly 1.6 to 3 times too large."}, "notes": ["The gradients are for atoms at rest. Vzz is the tensor's principal value of largest size. A coupling is the size of eQVzz/h, for the isotope's tabulated quadrupole moment Q (Stone, IAEA, INDC(NDS)-0833, 2021). A site's number counts its element's sites in the structure's order.", "Spin–orbit coupling is left out, which can move the gradients at and beside Pa. In our tests it moved some heavy elements' by next to nothing, and Bi's in Bi₂Se₃ by over half.", "The gradients are those of the magnetic state, whose order, uneven filling of the orbitals or slight distortion can give a site a gradient or an asymmetry that the structure's symmetry forbids. Where it makes a site's atoms differ, the largest is given. An NQR line leaves out the hyperfine field of that order, which would split it.", "The remaining notes are on the crystal's structure and ground state.", "Few compounds of Pa have been made, so a missing competing phase is likelier than usual.", "In our tests on oxides, the gap in r²SCAN with a U missed measured ones by 0.5 eV on average, and was about as often too wide as too narrow.", "r²SCAN+U can choose the wrong magnetic order, or give one to a crystal that really has none.", "With a U, an order of the d orbitals can distort a crystal far more than it really does."], "caution": "The crystal's structure or ground state is in some doubt; see the notes after the results.", "structure": {"cell": {"a": 5.767, "c": 8.605}, "sites": [["Sr", "4d", 0, 0.5, 0.25], ["Mn", "2a", 0, 0, 0], ["Pa", "2b", 0, 0, 0.5], ["O", "4e", 0, 0, 0.2549], ["O", "8h", 0.2351, 0.2351, 0]], "relaxed_in": "r²SCAN+U (U = 1.7 eV on Mn)", "starting_structure": "a guess, made by putting other elements into a known structure and scaling its cell"}, "values": {"sites": {"Sr": {"Vzz_1e21_V_per_m2": 0.78, "asymmetry": 0.0, "isotope": "87Sr", "quadrupole_coupling_size_MHz": 5.74, "highest_NQR_line_MHz": 0.956}, "Mn": {"Vzz_1e21_V_per_m2": -3.03, "asymmetry": 0.01, "Vzz_axis": "along c", "isotope": "55Mn", "quadrupole_coupling_size_MHz": 24.1, "highest_NQR_line_MHz": 7.24}, "Pa": {"Vzz_1e21_V_per_m2": null}, "O1": {"Vzz_1e21_V_per_m2": -1.54, "asymmetry": 0.0, "isotope": "17O", "quadrupole_coupling_size_MHz": 0.954, "highest_NQR_line_MHz": 0.286}, "O2": {"Vzz_1e21_V_per_m2": 2.24, "asymmetry": 0.27, "isotope": "17O", "quadrupole_coupling_size_MHz": 1.39, "highest_NQR_line_MHz": 0.41}}}, "ground_state": {"method": "r²SCAN+U", "program": "dft", "energy_above_hull_meV_per_atom": 81, "magnetic_order": "antiferromagnetic"}, "notes_on_the_results": {"notes": ["In 10²¹ V/m², Vzz comes out as −7.18 (asymmetry 0.01) at Pa. That isn't given as a value, since the f shell may be partly filled, and this calculation can't be relied on for which of its orbitals are filled.", "By Löwdin's projections, Mn's d orbitals hold 5.02 electrons, and dxy + dx²−y² − (dxz + dyz)/2 − dz² is −0.41, with z along the axis of Vzz. These counts move charge from anions to cations, so they compare only between sites with like neighbours, and to about 0.03 electron. A positive imbalance makes Vzz more positive, but uneven p orbitals, which aren't counted, often outweigh it.", "The remaining notes are on the crystal's structure and ground state.", "The crystal's relaxation began in space group Fm-3m with 10 atoms in the primitive cell, and didn't keep that symmetry.", "The electrons with a U may settle in several states, and this is the lowest that a search found in this cell."]}, "run_times": {"this_property": ["r²SCAN+U single point with electric field gradients (20 atoms, 216 k-points, spin-polarised): 44 s on 16 vCPUs (Intel Xeon).", "r²SCAN+U single point (20 atoms, 216 k-points, spin-polarised): 54 s on 16 vCPUs (Intel Xeon).", "Together these used 26 vCPU-minutes."]}}